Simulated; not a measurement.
{"step": "Sc(MeCp)3* → Sc(cyclo[C(CH2)CHCHCHCH])(MeCp)2* + H*", "covered_by": "Sc*, 21 in the cell, or 10.3 a nm²", "abbreviations": {"MeCp": "methylcyclopentadienyl, C6H7"}, "face": "Al₃Sc(111)", "about": "Part of a network of reactions for the thermal atomic layer deposition of Al3Sc on itself. The slab was cut from the crystal at rev-vdW-DF2's lattice (a = 4.094 Å), and is 7.3 Å thick, with its lowest 50% of atoms held and Al and Sc outermost. In rev-vdW-DF2 it had the lowest surface energy of 9 endings of 5 low-index faces that aren't polar, each in its smallest cell, at chemical potentials midway between those of the film's equilibria with its two neighbouring solids. In rev-vdW-DF2's tests of this slab with Cl, CO and an adatom, a finer k-mesh than the energies' moved an energy of adsorption by up to 0.03 eV (2.3%), a wider cell (where the site was the same) by 0.04 eV (2.8%), and more held layers by 0.11 eV (7.6%), where the percentages are of those energies' mean size.", "method": "Plane-wave PAW DFT in our DFT code. rev-vdW-DF2 made the structures and vibrations, from starts that learned potentials proposed, and r²SCAN+rVV10, optB88-vdW and RPBE are single points on those structures. optB88-vdW is close kin to rev-vdW-DF2, so their agreement shows little. RPBE has no dispersion, so it binds large fragments too weakly, to the slab and to each other. A star marks what is adsorbed. Energies are electronic, with no zero-point energy unless they say so. PET-MAD ran with D3 dispersion. The slab is Al84Sc28, with its lowest 56 atoms held, in a cell of 2.03 nm² by 30 Å, with a dipole correction. Its k-mesh is 2×2 shifted for structures and 2×2 shifted for energies, which are extrapolated from a Gaussian smearing of 0.2 eV. Each energy had a search for lower electronic states. rev-vdW-DF2's also tested for a magnet, and the other methods have spin only where it found one. But r²SCAN+rVV10, which favours magnets, was tried with spin on this layer in any case. In a bond or a structure the slab's atoms are marked (s) and the layer's (l), and z is from the slab's highest atom under the layer alone. Atoms count as bonded within 1.22 times the sum of their covalent radii plus 0.1 Å, and hollows of different stacking aren't told apart. Wavenumbers are with the slab held still, so by the reduced mass the stretch of a bond to one of its atoms is too low, by up to about half where that atom is much the lighter. The layer is held still too, so the stretch of a heavy atom's bond to one of its light atoms can be several times too low. The layer serves as the surface. Its atoms stay near their places in the lowest arrangement found in which all touch the slab, and none of the slab's moves by over about 1.8 Å. Each energy is taken against that layer alone. Whatever the equation names is added to the whole layer. Whether such a layer would form, or last at a process's temperature, isn't tested here. Each reactant and product is at its lowest found, in a cell of its own with the whole layer. But Sc(MeCp)3* was sought by landing the free molecule, so a lower form may lie behind a barrier. A path may pass through such a form, and the values still count from the given one.", "the_layer_alone_in_rev-vdW-DF2": {"copies_by_their_bonds": {"Sc to 3 Al": 14, "Sc to 1 Sc": 7}, "contacts_of_bonding_length_between_copies": {"Sc–Sc": 63}}, "search": "The learned potential PET-MAD began 18 scans and 40 guesses with the bonds half made, and refined the lowest. DFT tried 4 of its lowest paths, and a lower one may exist. Moves between sites are taken to be faster than the step.", "known_errors": ["Against 15 barriers of small molecules on Ru, Rh, Ir and NiAl, derived from measurements (three are those of functionals that match molecular beams, one of them RPBE), the mean absolute error was 0.41 eV (46% of the mean size) in rev-vdW-DF2, 0.50 (55%) in r²SCAN+rVV10, 0.35 (39%) in optB88-vdW and 0.16 (18%) in RPBE. On average rev-vdW-DF2 put the 7 from the gas 0.56 eV (77%) too low, the 5 splittings on the surface 0.29 eV (31%) too low and the 3 recombinations 0.28 eV (22%) too high. In rev-vdW-DF2, 29 differences between them of over 0.2 eV (0.87 on average) were 58% off, and 86% had the right sign. So rev-vdW-DF2 missed our pass mark (0.2 eV and 25%, with differences under 50% off and 85% right in sign). RPBE met it. Trends between faces are barely tested. No measured case had a halogen, a precursor or a large ligand, or was on Mo or a silicide.", "In all 26 whole reactions that were checked against tabulated enthalpies (of metal halides, carbonyls and RuO₄), all four methods put the way from the gaseous precursor to the film too far uphill, by a mean 1.6 to 1.9 eV a molecule (47% to 57% of the mean size). Their spread doesn't show this error, and how it's shared among the steps is unknown.", "That check is of clean faces. Among spectators only two values were checked, water's binding among O on Ru and CO's barrier to burning among O on Rh (with 0.44 of a layer, against the measured 0.5), and the mean absolute error was 0.18 eV (20% of the mean size) in rev-vdW-DF2, 0.33 (37%) in r²SCAN+rVV10, 0.18 (21%) in optB88-vdW and 0.27 (30%) in RPBE. These are too few for a pass.", "A lower arrangement may exist. A fragment that is no step's reactant has seldom had such a start.", "Of 161 random states and tops on covered faces, a search twice as long from another seed found one lower by over 0.1 eV for 29 (18%), by 1.12 eV at most, and only a higher one for 25. It found one for 1 of the 2 that had none.", "In 14 random cases with no spin in the narrower cells, VASP's r²SCAN+rVV10 gave the saddles' heights over their two ends within 0.008 eV of this program's on average (1.0% of their mean size), and 0.04 eV at worst."], "outcome": "On the lowest proposed path DFT couldn't converge this step's saddle, so the barrier is only an estimate, which may be too high or too low. The top is no stationary point: DFT relaxed it with its reacting coordinates held where PET-MAD's path was highest, and with springs on any other bond within the adsorbate that was about to part. Its distances from the slab were held too, as a first relaxation slid away from that point or was otherwise unsound. ", "top_above_the_free_molecule_eV": {"clean": {"rev-vdW-DF2": -0.42, "r²SCAN+rVV10": -0.38, "optB88-vdW": -0.48, "RPBE": 1.13}}, "in_rev-vdW-DF2": {"apart": {}, "at_the_top": {"bonds_to_the_slab_Å": {"Sc1–Sc(l)": [3.06, 3.18, 3.45], "C2–Sc(l)": [2.52, 2.53], "H3–Sc(l)": [2.05, 2.06], "C6–Sc(l)": [2.28, 2.46], "C7–Sc(l)": [2.27, 2.43, 2.68], "C9–Sc(l)": [2.2, 2.56, 2.65], "H10–Sc(l)": [2.24], "C11–Sc(l)": [2.5, 2.54, 2.79], "C13–Sc(l)": [2.31, 2.51, 2.72], "C24–Sc(l)": [2.57], "C32–Sc(l)": [2.53], "C33–Sc(l)": [2.28, 2.56, 2.6], "H34–Sc(l)": [2.2, 2.2], "C35–Sc(l)": [2.32, 2.36, 2.39], "H36–Sc(l)": [2.23, 2.27], "C37–Sc(l)": [2.3, 2.71], "C39–Sc(l)": [2.46]}, "own_bonds_Å": {"C2–C6": 1.47, "C6–C7": 1.49, "C7–C9": 1.49, "Sc1–C11": 2.5, "C9–C11": 1.56, "Sc1–H12": 2.17, "C11–H12": 1.14, "C6–C13": 1.58, "C11–C13": 1.56, "Sc1–C19": 2.49, "C15–C19": 1.5, "Sc1–C20": 2.47, "C19–C20": 1.43, "Sc1–C22": 2.48, "C20–C22": 1.41, "Sc1–C24": 2.46, "C22–C24": 1.44, "Sc1–C26": 2.51, "C19–C26": 1.41, "C24–C26": 1.44, "Sc1–C32": 2.61, "C28–C32": 1.5, "Sc1–C33": 2.71, "C32–C33": 1.47, "C33–H34": 1.19, "Sc1–C35": 2.35, "C33–C35": 1.53, "C35–H36": 1.2, "Sc1–C37": 2.33, "C35–C37": 1.51, "Sc1–C39": 2.47, "C32–C39": 1.42, "C37–C39": 1.45}, "bader_charge_e": "not given, as its basins were doubtful", "work_function_eV": {"the_layer_alone": 3.72, "with_it": 3.07}, "moment_of_the_cell_μB": 0.27, "wavenumbers_cm-1": "980i 59 69 72 81 101 109 110 121 123 146 151 175 191 205 223 241 252 266 281 306 311 315 326 328 345 351 360 373 377 395 402 438 485 492 557 592 594 603 615 622 636 679 699 701 718 739 773 778 804 815 818 826 847 856 896 910 920 921 926 956 963 973 997 1002 1004 1014 1021 1026 1034 1036 1044 1047 1064 1066 1099 1150 1155 1187 1203 1209 1217 1221 1250 1262 1263 1293 1324 1344 1349 1360 1367 1370 1386 1396 1417 1432 1443 1449 1476 1808 1852 2476 2765 2783 2791 2818 2826 2878 2912 2932 2946 2958 2981 3011 3013 3104 3105 3116 3122"}}, "notes": ["Sc(MeCp)3* has no energy on this layer, as no state was found in which both stay whole.", "The two faces' tops are bound in unlike ways, so their difference includes a change of path."], "doubts": ["Some of these results are doubtful; see the notes after them."], "notes_on_the_results": {"doubts": ["The top moves an atom of the slab or the layer by 0.96 Å, so it doesn't simply lie on the face as that was cut.", "The layer alone has a moment in r²SCAN+rVV10 that differs from rev-vdW-DF2's by over 2 μB, so that energy may include the slab's own magnetism."]}, "run_times": ["a search for a fragment's layers with the learned potential PET-MAD (147 atoms): 5,693 s on 16 vCPUs (Intel Xeon).", "anneals by molecular dynamics, and relaxations with a learned potential, and not DFT (133 atoms): 142 s on one shared H100.", "relaxations with a learned potential, and not DFT (133 atoms): 1 s on one shared H100.", "rev-vdW-DF2 relaxation of a slab in our DFT code, 5 runs (133 atoms): 255 to 1,219 s each on 16 vCPUs (AMD EPYC, Intel Xeon).", "rev-vdW-DF2 single point on a slab in our DFT code, with a search for lower electronic states, 4 runs (133 to 173 atoms): 47 to 688 s each on 16 vCPUs (AMD EPYC, Intel Xeon).", "a search for a fragment's poses with the learned potential PET-MAD (173 atoms): 4,151 s on 16 vCPUs (AMD EPYC).", "a search for a step's saddles with the learned potential PET-MAD (173 atoms): 3,431 s on 16 vCPUs (Intel Xeon).", "rev-vdW-DF2 search for a saddle and its ends in our DFT code, with the learned potential PET-MAD choosing the steps, 2 runs (173 atoms): 13,470 to 20,702 s each on 16 vCPUs (AMD EPYC).", "r²SCAN+rVV10 single point on a slab in our DFT code, with a search for lower electronic states, 3 runs (133 to 173 atoms): 312 to 5,384 s each on 16 vCPUs (AMD EPYC, Intel Xeon).", "optB88-vdW single point on a slab in our DFT code, with a search for lower electronic states, 2 runs (133 to 173 atoms): 69 to 1,132 s each on 16 vCPUs (AMD EPYC).", "RPBE single point on a slab in our DFT code, with a search for lower electronic states, 2 runs (133 to 173 atoms): 69 to 928 s each on 16 vCPUs (AMD EPYC).", "rev-vdW-DF2 relaxation of a held top in our DFT code, with the learned potential PET-MAD choosing the steps (173 atoms): 1,765 s on 16 vCPUs (Intel Xeon).", "rev-vdW-DF2 force constants of an adsorbate by finite differences in our DFT code, 7 runs (173 atoms): 1,939 to 4,262 s each on 16 vCPUs (AMD EPYC, Intel Xeon)."]}